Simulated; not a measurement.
{"film": "amorphous In–Ga–Zn oxide (In:Ga:Zn = 4:2:3)", "defect": "one added H", "method": "Plane-wave PAW DFT in VASP 6.6.1, with the potentials In_d, Ga_d_GW, Zn, O and H, at 450 eV, in a periodic amorphous cell of about 72 metal atoms, made self-consistent at the one k-point (¼, ¼, ¼). Each run begins with a rough one in PBEsol, which in a charged cell gives a BRMIX warning, as it starts from neutral atoms. Every run is a single point at a structure that r²SCAN relaxed in our DFT code, in a cell that a learned potential had quenched. A defect's structure is a minimum from a search about one site. It needn't be the lowest there, nor its charge the stable one. The cell has one defect for about 100 O, and a uniform background cancels any charge. Its O are matched to the perfect film's by the least movement, which also names any vacant site, and a distance from the defect is from the nearest of that site and its H. The O K edge is the absorption of X-rays by one O's 1s electron, in the dipole approximation, as the mean of three polarisations. The cell is made self-consistent, without spin, with a whole 1s electron or half of one taken from that O and from the cell, in the meta-GGA r²SCAN or LAK. With that density held, the empty levels are found at four special k-points. A line's energy is its level, plus the cost in total energy of the whole hole in the same functional, plus one constant for each method, which puts crystalline ZnO's highest peak at 537.6 eV, the median of seven published spectra, which span 1.1 eV. Lines are Gaussians, 1 eV wide at half height, and there are no vibrations or excitations of a second electron. Everything is for 528 to 548 eV. The edge is where the cross-section first reaches 0.25 Mb, the mean energy is weighted by it, and a peak is a maximum that stands out by 3% of the highest. An initial-state shift is the depth of r²SCAN's 1s level with no hole, less the mean in the perfect cell. For that, the levels of the half of the atoms that lie furthest from the defect are aligned with the perfect cell's. The O is the hydroxyl's, or at a vacancy the one within 4 Å whose level the vacancy changes most, up or down. It's compared with the O at the same site of the perfect film. A film's spectrum would be the mean over all its O. The initial-state shifts aren't corrected for the charged defect's periodic images or background. In, Ga and Zn count as bonded to O within 2.65, 2.35 and 2.5 Å, and to H within 2.45, 2.2 and 2.25, and H to O within 1.3.", "film's_making": "The film is modelled by 6 cubic, periodic and stoichiometric cells of 168 atoms, with no surface and no hydrogen of their own. A learned potential cooled each from a melt, at 10 K/ps from 1,900 to 700 K, at no pressure. 2 more of this film's cells were dropped for beginning to crystallise. r²SCAN relaxed the cells to zero pressure, though a cube keeps a shear stress of about 1 GPa, and aged them: it put a vacancy (neutral, and +2) or a proton at each O, or a hydride beside each metal atom, relaxed, undid that and relaxed again, and kept any form that was over 0.04 eV lower with no O–O or metal–metal bond. A wider search can still find lower ones. A sputtered or ALD film isn't made so, and its structure may differ.", "known_errors": "At three sites in r²SCAN with a whole hole, a 3×3×3 mesh in place of the four k-points changed the cross-section by 1% on average, and moved the edge and peaks by at most 0.1 eV, though a faint peak can come or go. No larger cell was tried, and no second code has repeated a spectrum.", "lab_check": "Six measured peaks of crystalline β-Ga₂O₃, In₂O₃ and Mg(OH)₂ were compared with our nearest ones. On the scale that we had fixed beforehand, from the highest peaks of ZnO and MgO, r²SCAN's with a whole hole were 1.0 eV off on average, or 30% of the peaks' spacing, which misses our bar of 15%. That matched different peaks of MgO, so after seeing the spectra we set the scale here on ZnO alone. On it the miss is 0.5 eV (15%) with a whole hole in either functional, which is no fresh test. Half a hole does as well on the oxides, but gives no separate first peak in the hydroxide. The heights weren't checked, and we found no measured spectrum of a film like these or of a defect.", "series": "O K edges: added H atoms in amorphous In–Ga–Zn oxide (In:Ga:Zn = 4:2:3)", "cell": {"name": "cell 3, site 123", "atoms_with_no_defect": "In32 Ga16 Zn24 O96", "side_Å": 13.0, "film's_density_g/cm³": 6.04}, "charge": "+1", "hydrogen_is": "a hydroxyl", "atoms_within_4_Å_of_the_defect_or_described_below,_by_their_numbers_in_this_cell,_xyz_in_Å": "H 168: 0.00 0.00 0.00; O 101: -0.27 0.53 -0.82; O 156: 0.71 -0.93 0.94; Zn 61: -0.83 -0.31 2.29; Zn 63: -1.24 -1.35 -1.68; In 25: 1.47 1.45 -1.47; O 72: -2.20 0.66 1.29; Ga 33: 2.21 -0.12 1.67; Ga 38: 0.22 -2.67 0.76; O 91: 2.36 -0.76 -1.63; O 88: 0.69 0.83 2.79; In 1: -2.02 1.61 -1.54; O 104: -1.30 -2.70 -0.33; O 142: 2.62 1.40 0.60; O 123: -2.88 -0.30 -1.50; O 74: -0.19 -1.25 -3.22; Zn 49: -3.43 -0.50 0.37; O 107: -0.91 -2.51 2.27; O 150: -0.16 2.07 -2.87; Ga 46: 1.64 -1.56 -3.09; O 122: 1.39 3.56 -0.66; O 139: 3.49 -1.44 0.95; Ga 41: 2.14 3.19 1.02; O 82: -2.10 3.36 -0.48", "about_this_form": ["The perfect film here is a lower form of the cell, to which the search for this defect led."], "O": "atom 101", "is": "a hydroxyl's O", "neighbours_(and_how_many_O_each_metal_has)": "In at 2.08 Å (6 O), In at 2.18 Å (5 O), Zn at 2.27 Å (5 O); H at 1.010 Å", "from_the_defect_Å": 1.01, "in_the_perfect_film": "Zn at 2.02 Å (4 O), In at 2.06 Å (6 O), Zn at 2.07 Å (4 O), In at 2.14 Å (5 O)", "moved_from_there_Å": 0.25, "initial-state_shift_in_r²SCAN_eV": 0.41, "of_which_the_change_from_the_perfect_film_eV": 0.47, "absorption_in_the_perfect_film": {"cross-section_in_Mb_at_every_0.5_eV_from_528_eV": {"r²SCAN, whole hole": "0.00 0.00 0.00 0.00 0.02 0.06 0.14 0.30 0.57 0.66 0.55 0.57 0.68 0.73 0.78 0.81 0.72 0.65 0.67 0.71 0.73 0.78 0.82 0.76 0.66 0.60 0.54 0.43 0.37 0.36 0.38 0.41 0.38 0.35 0.34 0.34 0.33 0.33 0.33 0.35 0.36", "r²SCAN, half a hole": "0.00 0.00 0.00 0.01 0.05 0.11 0.21 0.39 0.58 0.63 0.60 0.63 0.68 0.73 0.80 0.83 0.79 0.81 0.81 0.77 0.84 0.94 0.96 0.91 0.88 0.83 0.67 0.54 0.48 0.47 0.49 0.48 0.44 0.42 0.41 0.39 0.37 0.38 0.39 0.40 0.40", "LAK, whole hole": "0.00 0.00 0.00 0.00 0.02 0.08 0.15 0.32 0.57 0.59 0.52 0.60 0.70 0.74 0.79 0.80 0.67 0.60 0.64 0.68 0.69 0.75 0.78 0.71 0.62 0.58 0.51 0.41 0.36 0.35 0.37 0.40 0.38 0.35 0.33 0.33 0.33 0.32 0.33 0.34 0.35"}, "peaks_in_eV_(and_Mb)": {"r²SCAN, whole hole": "532.3 (0.67), 535.4 (0.81), 538.9 (0.82), 543.5 (0.41)", "r²SCAN, half a hole": "532.4 (0.63), 535.3 (0.83), 536.7 (0.82), 538.8 (0.97)", "LAK, whole hole": "532.2 (0.61), 535.2 (0.81), 538.9 (0.78), 543.5 (0.40)"}, "edge_eV": {"r²SCAN, whole hole": 531.39, "r²SCAN, half a hole": 531.15, "LAK, whole hole": 531.34}, "mean_energy_eV": {"r²SCAN, whole hole": 538.53, "r²SCAN, half a hole": 538.69, "LAK, whole hole": 538.49}}, "absorption_with_the_defect": {"cross-section_in_Mb_at_every_0.5_eV_from_528_eV": {"r²SCAN, whole hole": "0.00 0.00 0.00 0.00 0.00 0.00 0.01 0.04 0.10 0.23 0.49 0.57 0.45 0.44 0.52 0.58 0.62 0.67 0.68 0.68 0.72 0.77 0.83 1.01 1.13 1.08 0.91 0.85 0.82 0.73 0.65 0.59 0.50 0.41 0.35 0.33 0.31 0.28 0.30 0.31 0.33", "r²SCAN, half a hole": "0.00 0.00 0.00 0.00 0.00 0.01 0.03 0.07 0.14 0.29 0.47 0.53 0.50 0.50 0.53 0.56 0.59 0.60 0.63 0.72 0.72 0.62 0.67 0.80 0.94 1.01 1.01 1.00 0.95 0.99 1.05 1.02 0.85 0.64 0.51 0.44 0.38 0.37 0.37 0.37 0.39", "LAK, whole hole": "0.00 0.00 0.00 0.00 0.00 0.00 0.01 0.04 0.09 0.21 0.44 0.54 0.45 0.46 0.54 0.59 0.64 0.69 0.69 0.66 0.68 0.74 0.80 0.97 1.10 1.06 0.89 0.82 0.80 0.70 0.61 0.57 0.50 0.42 0.37 0.34 0.31 0.28 0.29 0.31 0.33"}, "peaks_in_eV_(and_Mb)": {"r²SCAN, whole hole": "533.3 (0.58), 540.1 (1.13)", "r²SCAN, half a hole": "533.4 (0.53), 537.7 (0.74), 541.2 (1.01), 543.1 (1.05)", "LAK, whole hole": "533.4 (0.54), 536.7 (0.70), 540.1 (1.11)"}, "edge_eV": {"r²SCAN, whole hole": 532.55, "r²SCAN, half a hole": 532.4, "LAK, whole hole": 532.6}, "mean_energy_eV": {"r²SCAN, whole hole": 539.7, "r²SCAN, half a hole": 540.18, "LAK, whole hole": 539.72}}, "change_from_the_perfect_film_eV": {"edge": {"r²SCAN, whole hole": 1.15, "r²SCAN, half a hole": 1.26, "LAK, whole hole": 1.27}, "mean energy": {"r²SCAN, whole hole": 1.17, "r²SCAN, half a hole": 1.49, "LAK, whole hole": 1.22}}, "run_times": ["r²SCAN ground state, with core levels and field gradients, in VASP, 2 runs (168 to 169 atoms): 568 to 749 s each on 16 vCPUs (Intel Xeon).", "r²SCAN single point with a core hole, and its absorption at that density, in VASP, 2 runs (168 to 169 atoms): 1,664 to 2,044 s each on 16 vCPUs (AMD EPYC).", "r²SCAN single point with half a core hole, and its absorption at that density, in VASP, 2 runs (168 to 169 atoms): 1,432 to 2,187 s each on 16 vCPUs (AMD EPYC, Intel Xeon).", "LAK single point with a core hole, and its absorption at that density, in VASP, 2 runs (168 to 169 atoms): 2,352 to 2,653 s each on 16 vCPUs (AMD EPYC).", "LAK ground state, with core levels and field gradients, in VASP, 2 runs (168 to 169 atoms): 916 to 956 s each on 16 vCPUs (AMD EPYC)."]}